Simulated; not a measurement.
{"formula": "LaPdCu", "space_group": "P-6m2", "property": "surface energy and work function", "of": {"face": "(1 0 -1 0)", "terminations": ["Cu, with La at 1.27 Å beneath it as cut", "Pd, with La at 1.27 Å beneath it as cut"]}, "method": {"name": "r²SCAN on a slab", "program": "dft", "known_error": "In our r²SCAN tests, work functions were 0.2 eV too low on average and up to 0.7 (37 faces of 16 crystals), and five elements' mean surface energies within 21% of measurement; compounds' are untested."}, "notes": ["The surface stress is rough: in our test on one face of a metal, it went from 0.8 to 1.9 N/m with the mesh and the thickness.", "The cut breaks 11.7 La–Cu (3.19 Å), 11.7 La–Pd (3.19 Å) and 11.7 Pd–Cu (2.53 Å) bonds per nm², for the two new faces together.", "The slab's two sides differ, so its energy and stress are their means, and any pair of numbers is in the order of the terminations.", "The slab is bare and stoichiometric. A learned potential (PET-OMat) chose its cut and starting positions, from which r²SCAN relaxed it, with its middle held. A reconstruction may have been missed, and no other thickness was tried."], "caution": "The crystal's structure or ground state is in some doubt; see the notes after the results.", "values": {"mean_surface_energy_J_per_m2": 1.31, "work_function_eV": [4.08, 4.0], "mean_tensile_surface_stress_averaged_over_directions_N_per_m": 1.4, "outer_atoms_move_out_from_slab_middle_A": [{"Cu": -0.01}, {"Pd": -0.12}]}, "structure": {"cell": {"a": 4.389, "c": 3.887}, "sites": [["La", "1a", 0, 0, 0], ["Pd", "1d", "1/3", "2/3", 0.5], ["Cu", "1f", "2/3", "1/3", 0.5]], "relaxed_in": "r²SCAN", "starting_structure": "a calculated one from the Alexandria database", "slab": {"atoms": 12, "thickness_A": 15.2, "surface_cell": {"a": 3.89, "b": 4.39, "gamma": 90.0}}}, "ground_state": {"method": "r²SCAN", "program": "dft", "energy_above_hull_meV_per_atom": 23, "magnetic_order": "none"}, "notes_on_the_results": {"notes": ["Another cut of this face gives 1.29 J/m², as the mean of its two sides.", "The remaining notes are on the crystal's structure and ground state.", "Learned potentials relaxed some other structures of this formula and put them higher, and DFT didn't calculate them, so one may still be lower."]}, "run_times": {"this_property": ["The learned potential PET-OMat, first guess at the structure, which DFT may not use (3 atoms): 9 s on 4 vCPUs (AMD EPYC).", "The learned potential PET-OMat, screening and relaxations of candidate slabs, 3 runs (at most 112 atoms): from 18 s (1 face) to 3.3 min (12 faces) on 16 vCPUs, summing to 4.0 min.", "r²SCAN relaxation in a fixed cell, 5 runs (cell with vacuum): from 15 s (12 atoms, 81 k-points, 4 steps) to 3.1 min (24 atoms, 45 k-points, 4 steps) on 16 vCPUs, summing to 5.7 min.", "r²SCAN single point, 5 runs: from 17 s (6 atoms, 1,768 k-points) to 2.0 min (24 atoms, 104 k-points, cell with vacuum) on 16 vCPUs, summing to 5.1 min.", "r²SCAN single point, 5 runs: from 13 s (3 atoms, 2,873 k-points) to 3.3 min (3 atoms, 4,056 k-points) on 4 vCPUs (Intel Xeon), summing to 8.1 min.", "Together these used 4.5 vCPU-hours.", "These runs were for 5 cuts of its faces together."]}}